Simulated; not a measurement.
{"material": "amorphous SiO₂/largely crystalline HfO₂ with an oxide layer of 75% Sc and 25% Ta", "family": "dipole layers between amorphous silica and largely crystalline hafnia", "design": {"dopant": "Ta", "codopant": "Sc", "share": 75}, "added_cations_1e14_per_cm2": {"Sc": 5.44, "Ta": 1.81}, "method": "Learned potentials made this structure. NEP89 quenched the two films, and PET-MAD relaxed them, and then, with every mass set to 25 u, melted the middle of the stack at 5000 K, held it at 3200 K for 4.5 ps, cooled it to 1400 K in 9 ps and then to 100 K, and relaxed it. r²SCAN at 500 eV (PAW, Γ point, dipole correction) then relaxed it for up to 12 steps, towards 0.12 eV/Å. Atoms tagged 0 stayed where the potentials put them, and those tagged 2 moved as one body. The undoped stacks' and crystalline oxides' values were calculated beforehand in the DFT code, with the same PAW files. A threshold shift is the vacuum step of a blank, which is the same stack with a layer of HfO₂, less this stack's.", "check_against_measurements": "This method missed its check: for six elements, differences between mean shifts were 0.32 V off, where 0.25 was allowed and predicting no change gives 0.44. That supports a large change's direction, and not its size. The other quantities are unchecked. Measured with Sc alone, in other stacks: −0.05 V for a whole film of its oxide, with fixed charge taken out (Adachi et al., ECS Transactions 11(4), 157, 2007).", "limits": "There is no silicon channel, gate metal or fixed charge, and the layer was put at the interface by hand. The potentials have no explicit long-range electrostatics. PET-MAD's energies favour large dipoles more than r²SCAN's do, so it probably exaggerates differences between layers. The slab's free faces can set its gap. The melt's height is fixed by an assumed volume for each oxide, which the added thickness mostly repeats.", "note": "This is one small glass. Its step scatters from glass to glass by 0.6 to 1.2 V, depending on the layer, so only the mean of many is a prediction. A state's shares are as the DFT code divides it among the atoms, and another division would give other shares.", "zero_of_the_shifts": "The blank only adds HfO₂ to HfO₂, which should shift nothing, yet its vacuum step lies 0.26 ± 0.05 V from that of the stack with no layer, for an unknown cause. So the zero of these shifts is unsure by about that much, and those from the blank were mostly more negative than the measured ones. This layer's mean shift is negative from the blank and positive from the stack with no layer, so the calculation doesn't show which way it moves a threshold.", "threshold_shift_of_all_cells_V": {"mean": -0.131, "standard_error": 0.081, "cells": 126, "mean_from_the_stack_with_no_layer": 0.129}, "r2SCAN": {"vacuum_step_hafnia_less_silica_eV": -1.803, "slab_gap_eV": 3.833, "highest_filled_state_shares": {"Si": 0.0, "O": 0.94, "Hf": 0.04, "Ta": 0.0, "Sc": 0.02}, "lowest_empty_state_shares": {"Si": 0.01, "O": 0.35, "Hf": 0.31, "Ta": 0.18, "Sc": 0.16}, "threshold_shift_V": -0.172, "largest_force_left_eV_per_angstrom": 2.497, "dopants": {"Sc": {"effective_coordination_number": 5.08, "oxygen_bond_angstrom": 2.091, "share_of_its_oxygens_on_Si": 0.52, "share_of_its_oxygens_on_Hf": 0.62}, "Ta": {"effective_coordination_number": 5.62, "oxygen_bond_angstrom": 1.971, "share_of_its_oxygens_on_Si": 0.25, "share_of_its_oxygens_on_Hf": 0.67}}, "Si_O_Si_bridges": 41, "oxygens_on_one_Si": 15, "O_O_bonds": 0}, "structure_from_the_learned_potentials": {"cell_angstrom": [10.5, 10.5, 29.0], "elements": "Si Si O O O Si O Si Si O O Si O O Si O O O O O O Si O O Si Si Si Si O O O Si O O O O Si O Si O O O O O Si O O O Si O O Si O Si O O Si O O O Si O Si O O O O O Si O Si O O O O Hf O Hf O Hf O O Hf O Hf Hf O O Hf O O O Hf O Hf O Hf O O O Hf O Hf O Hf Hf O Hf O O O O O O O O O O O O Hf O O O O Hf Hf O O Hf O O O Hf Hf Hf O Hf O O Hf O O O O Ta Sc O O Sc O Sc O O Sc O Sc O O Sc O O Ta O O O", "tags": "0110110001000111101101101011110110011101111111001001001110100000110001002121111122221222211212122111112211122121112121212212121212222122211122111111111111111111111111", "positions_angstrom": [[5.265, 9.789, 6.198], [7.504, 5.815, 9.201], [7.826, 7.306, 18.95], [4.364, 3.748, 6.603], [8.594, 5.425, 10.355], [1.163, 6.445, 12.067], [2.082, 4.79, 7.253], [4.171, 7.804, 8.211], [0.012, 1.104, 6.925], [3.046, 9.548, 11.852], [4.382, 6.175, 7.931], [0.307, 8.926, 5.933], [2.952, 1.602, 7.408], [9.778, 1.729, 13.153], [9.556, 8.634, 11.239], [7.267, 1.69, 12.751], [6.504, 2.774, 10.739], [5.263, 8.869, 7.575], [9.384, 3.083, 10.967], [9.998, 10.15, 11.633], [6.665, 4.502, 8.724], [3.857, 8.208, 11.45], [1.755, 2.924, 9.151], [0.81, 10.486, 6.037], [0.314, 0.534, 12.72], [8.231, 9.89, 6.17], [7.654, 4.544, 16.417], [6.684, 7.593, 11.383], [6.3, 0.712, 15.663], [1.719, 1.179, 12.211], [0.596, 0.721, 8.423], [5.816, 2.31, 12.123], [8.329, 3.817, 13.423], [3.448, 6.298, 5.562], [4.139, 8.991, 5.272], [8.116, 8.204, 11.864], [3.092, 0.614, 11.515], [5.495, 8.658, 11.461], [2.056, 1.378, 8.741], [3.849, 8.043, 9.77], [9.399, 8.431, 9.673], [6.032, 8.088, 16.663], [6.636, 7.014, 9.856], [0.878, 1.562, 16.423], [9.928, 4.51, 10.309], [4.499, 1.36, 11.961], [1.498, 8.148, 5.142], [10.365, 4.466, 8.73], [8.696, 2.66, 12.369], [6.758, 9.815, 5.512], [2.825, 8.132, 7.353], [5.649, 3.568, 9.589], [8.307, 6.558, 8.023], [2.994, 7.885, 5.745], [4.136, 7.651, 13.139], [2.916, 0.705, 9.908], [4.627, 0.66, 15.809], [8.932, 0.849, 6.562], [7.984, 5.834, 15.562], [9.318, 9.075, 5.244], [3.603, 5.219, 6.823], [0.397, 2.699, 6.814], [4.455, 2.186, 7.209], [5.073, 0.924, 6.372], [4.509, 4.362, 10.399], [0.587, 5.142, 11.248], [5.297, 2.321, 8.608], [10.45, 8.149, 7.352], [1.056, 3.74, 7.923], [2.71, 6.738, 11.521], [9.045, 8.014, 8.181], [8.076, 9.159, 7.603], [2.228, 5.516, 23.798], [5.312, 5.924, 14.819], [9.223, 5.516, 23.795], [7.402, 9.458, 15.953], [6.459, 3.634, 15.64], [3.964, 5.123, 19.769], [5.454, 6.529, 19.498], [5.906, 8.242, 18.644], [9.217, 2.707, 23.854], [2.222, 0.266, 23.804], [0.474, 1.558, 23.432], [0.478, 0.304, 21.848], [9.604, 2.154, 17.694], [9.23, 9.395, 22.335], [9.228, 0.267, 23.806], [0.474, 3.03, 22.046], [3.976, 6.806, 23.43], [9.22, 9.657, 20.206], [5.848, 4.139, 20.181], [5.725, 7.956, 23.857], [7.416, 5.546, 19.723], [5.721, 0.265, 23.791], [2.226, 7.725, 17.729], [7.483, 0.299, 21.848], [2.226, 4.143, 22.327], [9.487, 1.756, 19.752], [2.231, 1.417, 19.159], [0.37, 7.478, 18.853], [7.528, 0.575, 19.693], [5.792, 9.545, 20.202], [9.221, 4.141, 22.328], [7.461, 5.552, 21.848], [0.708, 5.377, 19.222], [3.887, 0.131, 19.533], [6.61, 8.576, 14.331], [5.718, 4.146, 22.331], [2.228, 2.708, 23.855], [9.314, 4.88, 19.914], [2.226, 7.958, 23.856], [1.191, 5.992, 17.063], [2.166, 9.636, 20.223], [7.593, 1.961, 18.167], [7.48, 8.276, 22.045], [10.19, 0.059, 18.007], [5.721, 5.514, 23.809], [7.391, 9.752, 18.106], [3.963, 0.297, 21.843], [2.678, 6.5, 19.231], [5.726, 9.387, 22.327], [5.718, 2.706, 23.855], [2.138, 4.291, 20.243], [3.976, 8.272, 22.037], [3.953, 8.942, 18.374], [3.97, 1.556, 23.424], [2.376, 2.629, 17.433], [3.972, 3.02, 22.03], [8.865, 3.444, 16.284], [7.475, 6.805, 23.432], [0.478, 8.276, 22.035], [0.48, 5.553, 21.843], [7.468, 3.026, 22.036], [0.547, 0.402, 19.837], [0.478, 6.81, 23.426], [2.227, 9.394, 22.329], [3.98, 5.549, 21.846], [2.024, 5.71, 15.22], [5.585, 1.416, 19.715], [3.967, 3.775, 18.243], [7.471, 1.56, 23.426], [9.23, 7.956, 23.858], [0.63, 3.528, 18.142], [3.168, 4.837, 13.648], [6.312, 6.245, 12.245], [0.184, 10.267, 15.958], [7.02, 5.338, 13.885], [9.318, 8.812, 16.267], [5.475, 3.646, 13.014], [9.303, 8.564, 18.44], [8.86, 0.775, 15.859], [4.305, 5.356, 12.121], [3.243, 7.146, 15.968], [4.218, 9.665, 15.364], [5.787, 2.867, 18.421], [4.188, 1.142, 17.375], [4.401, 3.791, 14.824], [7.09, 4.645, 17.924], [2.651, 3.943, 15.952], [7.742, 2.137, 14.939], [0.962, 6.278, 13.664], [0.531, 10.199, 14.097], [4.908, 7.846, 14.844], [0.278, 7.73, 11.708], [4.06, 1.849, 14.909], [1.549, 9.285, 16.675]]}, "structure_after_r2SCAN": {"cell_angstrom": [10.5, 10.5, 29.0], "elements": "Si Si O O O Si O Si Si O O Si O O Si O O O O O O Si O O Si Si Si Si O O O Si O O O O Si O Si O O O O O Si O O O Si O O Si O Si O O Si O O O Si O Si O O O O O Si O Si O O O O Hf O Hf O Hf O O Hf O Hf Hf O O Hf O O O Hf O Hf O Hf O O O Hf O Hf O Hf Hf O Hf O O O O O O O O O O O O Hf O O O O Hf Hf O O Hf O O O Hf Hf Hf O Hf O O Hf O O O O Ta Sc O O Sc O Sc O O Sc O Sc O O Sc O O Ta O O O", "tags": "0110110001000111101101101011110110011101111111001001001110100000110001002121111122221222211212122111112211122121112121212212121212222122211122111111111111111111111111", "positions_angstrom": [[5.265, 9.789, 6.198], [7.541, 5.783, 9.205], [8.132, 6.511, 18.807], [4.364, 3.748, 6.603], [8.605, 5.315, 10.359], [1.194, 6.299, 12.084], [2.082, 4.79, 7.253], [4.171, 7.804, 8.211], [0.012, 1.104, 6.925], [3.079, 9.357, 11.877], [4.382, 6.175, 7.931], [0.307, 8.926, 5.933], [2.952, 1.602, 7.408], [9.846, 1.52, 13.177], [9.58, 8.508, 11.251], [7.405, 1.469, 12.632], [6.572, 2.65, 10.681], [5.263, 8.869, 7.575], [9.486, 2.928, 10.92], [10.069, 10.027, 11.581], [6.665, 4.502, 8.724], [3.842, 7.984, 11.452], [1.766, 2.923, 9.153], [0.81, 10.486, 6.037], [0.407, 0.33, 12.709], [8.231, 9.89, 6.17], [7.858, 3.785, 16.339], [6.714, 7.434, 11.434], [6.484, 0.076, 15.439], [1.811, 1.017, 12.253], [0.596, 0.721, 8.423], [5.924, 2.066, 12.031], [8.442, 3.687, 13.302], [3.448, 6.298, 5.562], [4.139, 8.991, 5.272], [8.121, 8.145, 11.873], [3.146, 0.416, 11.489], [5.47, 8.424, 11.585], [2.056, 1.378, 8.741], [3.876, 7.994, 9.773], [9.444, 8.335, 9.682], [6.149, 7.516, 16.591], [6.683, 6.979, 9.872], [1.101, 0.846, 16.285], [9.946, 4.41, 10.308], [4.606, 1.092, 11.915], [1.498, 8.148, 5.142], [10.365, 4.466, 8.73], [8.806, 2.489, 12.32], [6.758, 9.815, 5.512], [2.825, 8.132, 7.353], [5.701, 3.531, 9.603], [8.307, 6.558, 8.023], [2.994, 7.885, 5.745], [4.193, 7.236, 13.175], [2.89, 0.634, 9.904], [4.887, 0.022, 15.884], [8.932, 0.849, 6.562], [8.157, 5.211, 15.716], [9.318, 9.075, 5.244], [3.603, 5.219, 6.823], [0.397, 2.699, 6.814], [4.455, 2.186, 7.209], [5.073, 0.924, 6.372], [4.58, 4.279, 10.466], [0.596, 5.01, 11.271], [5.297, 2.321, 8.608], [10.45, 8.149, 7.352], [1.056, 3.74, 7.923], [2.708, 6.624, 11.502], [9.045, 8.014, 8.181], [8.076, 9.159, 7.603], [2.574, 4.67, 23.68], [5.488, 5.359, 14.702], [9.57, 4.67, 23.677], [7.646, 8.797, 15.864], [6.643, 2.907, 15.608], [4.297, 4.26, 19.63], [5.766, 5.711, 19.382], [6.214, 7.442, 18.569], [9.563, 1.861, 23.736], [2.569, -0.58, 23.686], [0.821, 0.712, 23.314], [0.825, -0.542, 21.73], [9.966, 1.47, 17.605], [9.577, 8.549, 22.217], [9.575, -0.579, 23.688], [0.82, 2.184, 21.928], [4.322, 5.96, 23.312], [9.542, 8.873, 20.072], [6.174, 3.328, 20.088], [6.072, 7.11, 23.739], [7.738, 4.751, 19.617], [6.068, -0.581, 23.673], [2.476, 7.143, 17.824], [7.83, -0.547, 21.73], [2.573, 3.297, 22.209], [9.89, 1.012, 19.645], [2.537, 0.586, 18.903], [0.732, 6.884, 18.9], [7.889, -0.227, 19.597], [6.153, 8.728, 20.098], [9.568, 3.295, 22.21], [7.808, 4.706, 21.73], [1.057, 4.577, 19.053], [4.236, -0.6, 19.454], [6.843, 7.737, 14.314], [6.065, 3.3, 22.213], [2.574, 1.862, 23.737], [9.652, 4.112, 19.755], [2.572, 7.112, 23.738], [1.241, 5.416, 17.034], [2.497, 8.838, 20.09], [7.95, 1.138, 18.074], [7.827, 7.43, 21.927], [10.453, -0.675, 17.849], [6.067, 4.668, 23.691], [7.701, 8.969, 17.982], [4.31, -0.549, 21.725], [3.021, 5.593, 18.954], [6.073, 8.541, 22.209], [6.065, 1.86, 23.737], [2.473, 3.478, 20.128], [4.323, 7.426, 21.92], [4.24, 8.172, 18.359], [4.317, 0.71, 23.306], [2.788, 1.849, 17.096], [4.319, 2.174, 21.912], [9.088, 2.7, 16.147], [7.821, 5.959, 23.314], [0.825, 7.43, 21.917], [0.827, 4.707, 21.725], [7.815, 2.18, 21.918], [0.88, -0.395, 19.693], [0.825, 5.964, 23.308], [2.574, 8.548, 22.211], [4.326, 4.703, 21.728], [2.078, 5.248, 15.217], [5.99, 0.636, 19.748], [4.323, 2.912, 18.094], [7.818, 0.714, 23.308], [9.577, 7.11, 23.74], [1.015, 2.798, 17.965], [3.257, 4.408, 13.694], [6.451, 6.01, 12.202], [0.392, 9.55, 15.816], [7.345, 5.279, 13.88], [9.524, 8.07, 16.101], [5.519, 3.284, 13.015], [9.594, 7.776, 18.296], [9.028, 0.011, 15.661], [4.456, 5.093, 12.288], [3.458, 6.507, 15.994], [4.379, 9.123, 15.277], [6.146, 2.016, 18.35], [4.754, 0.244, 17.525], [4.568, 3.384, 14.853], [7.396, 3.784, 17.885], [2.82, 3.522, 15.979], [7.971, 1.466, 14.821], [1.109, 6.059, 13.677], [0.654, 9.82, 13.954], [4.993, 7.283, 14.871], [0.225, 7.551, 11.806], [3.984, 1.383, 15.513], [1.747, 8.491, 16.442]]}, "run_times": ["melt and quench of 2 cells with the learned potential PET-MAD, 64 runs (166 atoms): 2,144 to 5,477 s each on 4 vCPUs (AMD EPYC, Intel Xeon).", "r²SCAN relaxation, 127 runs (166 atoms): 121 to 1,001 s each on 16 vCPUs (AMD EPYC, Intel Xeon).", "HSE06 single point, 4 runs (166 atoms): 422 to 528 s each on 16 vCPUs (AMD EPYC)."]}